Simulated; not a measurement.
{"formula": "NaCo(SO4)2", "space_group": "C2/m", "property": "refractive index and optical absorption", "method": {"name": "r²SCAN+U by independent particles, moved to HSE06's gap, without excitons, local fields, phonons or spin–orbit coupling", "program": "dft", "known_error": "We have no test on magnets, and in our tests on 54 other crystals with direct gaps over 1.2 eV, it missed the refractive index measured below the gap by 3% on average."}, "notes": ["The onsets share the error of HSE06's gap. In our tests on 44 magnetic insulators of 3d metals, HSE06 missed the measured gap, mostly an edge of absorption, by 0.7 eV on average, and was usually too wide.", "The remaining notes are on the crystal's structure and ground state.", "In our tests on oxides, the gap in r²SCAN with a U missed measured ones by 0.5 eV on average, and was about as often too wide as too narrow.", "r²SCAN+U can choose the wrong magnetic order, or give one to a crystal that really has none."], "caution": "Some of these results are doubtful; see the notes after them.", "structure": {"cell": {"a": 7.946, "b": 5.191, "c": 7.025, "beta": 92.21}, "sites": [["Na", "2a", 0, 0, 0], ["Co", "2c", 0, 0, 0.5], ["S", "4i", 0.361, 0, 0.719], ["O", "4i", 0.2423, 0, 0.5505], ["O", "4i", 0.2813, 0, 0.8995], ["O", "8j", 0.0294, 0.2665, 0.2954]], "relaxed_in": "r²SCAN+U (U = 2.3 eV on Co)", "starting_structure": "a calculated one, made by putting other elements into a structure from the Materials Project or the Crystallography Open Database and relaxing it with the learned potential PET-OMat"}, "values": {"refractive_index_at_long_wavelengths": 1.86, "electronic_permittivity": 3.45, "refractive_index_at_589_nm": 2.07, "refractive_index_at_589_nm_by_polarisation": {"along c": 1.94, "at 8° from b": 2.1, "nearly perpendicular to the bc plane": 2.15}, "birefringence_at_long_wavelengths": 0.078, "birefringence_at_589_nm": 0.212, "abbe_number": null, "onset_of_direct_absorption_at_1_per_μm_eV": 2.38, "onset_above_band_gap_eV": 0.15, "onset_of_direct_absorption_at_10_per_μm_eV": 2.58, "direct_absorption_at_589_nm_per_μm": 0, "efficiency_of_an_ideal_solar_cell_0.5_μm_thick_by_direct_absorption_percent": 14.1}, "ground_state": {"method": "r²SCAN+U", "program": "dft", "energy_above_hull_meV_per_atom": 13, "magnetic_order": "antiferromagnetic", "kind_of_order_is_decided_in_this_method": false}, "notes_on_the_results": {"notes": ["Every transition is moved up by 1.30 eV, which makes the least direct gap 2.28 eV, as in HSE06. The band gap in HSE06 is 2.24 eV, and without phonons nothing is absorbed between the two.", "The transition across r²SCAN+U's least direct gap is forbidden or nearly so: its Kane energy 2|p|²/m is under 0.01 eV. No transition at that point up to 3.0 eV higher has a mean Kane energy of 1 eV.", "Some polarisation reaches 1 per μm at 2.35 eV, and at 2.47 eV all of them do, a spread of 0.12 eV. The first polarisation lies at 20° from b and the last at 11° from c, 84° apart.", "Up to 9 eV, the mean ε₂, smoothed by 0.1 eV, has peaks of 4.9 at 3.2 eV, 2.2 at 5.1 eV, 0.96 at 6.7 eV and 0.61 at 7.5 eV.", "The mean index rises by 0.4613 from 656 to 486 nm, for an Abbe number of 2.3, which doesn't count, since the crystal absorbs at or near those wavelengths.", "Sunlight (AM1.5G) offers 10.0 mA/cm² above the band gap of 2.24 eV, of which a film 500 nm thick on a mirror, with no reflection at its front, absorbs 7.9. With only the radiative loss of a perfect absorber with that gap, a film's efficiency would be 14.1%. That is as uncertain as the absorption near the edge.", "The shift exceeds the gap that it corrects, so the strength of the absorption near the edge is uncertain. Where that absorption is strong, the index is uncertain too, even at long wavelengths. In a magnet one shift for all transitions is crude, and those within an ion's own shell, which colour many such crystals, are missing."]}, "run_times": {"this_property": ["HSE06 single point with band energies (24 atoms, 30 k-points, bands at 7 k-points, spin-polarised): 1.9 min on 16 vCPUs (Intel Xeon).", "r²SCAN+U single point with independent-particle optics (24 atoms, 144 k-points, 162 bands, k·p interpolation between the k-points, spin-polarised): 3.4 min on 16 vCPUs (Intel Xeon).", "r²SCAN+U single point with independent-particle optics (24 atoms, 144 k-points, 1 k-point for the optics, 41 empty bands, spin-polarised): 45 s on 16 vCPUs (AMD EPYC).", "Together these used 97 vCPU-minutes."]}}